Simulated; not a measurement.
{"formula": "NaLuS2", "space_group": "R-3m", "property": "relaxed structure and ground state", "method": {"name": "PBEsol", "program": "dft", "in_general": "The crystal is relaxed with density functional theory in a plane-wave PAW code, using PBEsol, a GGA functional, with spin. DFT starts from a learned potential's guess (PET-MAD or PET-OMat) where that lies near the starting structure, and from the starting structure too where the guess goes far. A few collinear magnetic orders are tried wherever a moment survives, and the relaxation keeps the starting symmetry unless such an order lowers it. All this is at 0 K, for perfectly ordered crystals, without zero-point energy, spin–orbit coupling, a Hubbard U or long-range dispersion forces."}, "values": {"volume_Å3_per_atom": 21.14, "density_g_per_cm3": 5.15, "formation_energy_eV_per_atom": -1.853, "band_gap_eV": 2.08, "least_direct_gap_eV": 3.07, "magnetic_order": "none"}, "structure": {"cell": {"a": 3.85, "c": 19.756}, "sites": [["Na", "3a", 0, 0, 0], ["Lu", "3b", 0, 0, 0.5], ["S", "6c", 0, 0, 0.2413]], "relaxed_in": "PBEsol", "starting_structure": "a measured one from the Crystallography Open Database", "before_relaxation": {"space_group": "R-3m", "cell": {"a": 3.891, "c": 19.85}, "sites": [["Na", "3a", 0, 0, 0], ["Lu", "3b", 0, 0, 0.5], ["S", "6c", 0, 0, 0.2415]]}}, "measured": ["Measured at 300 K: a = 3.891 Å and c = 19.850 Å (Fábry et al., Acta Crystallographica C, 2014; COD 2019541). The relaxed volume is 2.6% smaller. In the measured cell, the relaxed fractional coordinates put every atom within 0.01 Å of its measured place."], "notes_on_the_results": {"notes": ["Relaxed NaLuS₂: space group R-3m, 4 atoms in the primitive cell, 21.14 Å³ per atom, 5.15 g/cm³", "Neighbours: Na has 6 S at 2.87 Å [NaS₆ octahedron, angles 84 to 96°]. Lu has 6 S at 2.67 Å [LuS₆ octahedron]. S has 3 Lu at 2.67 Å and 3 Na at 2.87 Å. The shortest Na–Na distance is 3.85 Å, Lu–Lu 3.85 Å and Na–Lu 3.97 Å.", "Formation energy: −1.853 eV per atom, from bcc Na (space group Im-3m), hcp Lu (space group P6_3/mmc) and orthorhombic S₈ (space group Fddd).", "Magnetism: no moments survive from a start with parallel spins.", "Band gap (PBEsol): 2.08 eV, indirect, from Γ to the zone-boundary point k = (0, 0.5, 1). The least direct gap is 3.07 eV, at the zone-boundary point k = (0, 0.5, 1). Here k is in the reciprocal axes of the conventional cell."]}, "run_times": {"this_calculation": ["PBEsol single point, 2 runs (4 atoms): 3 s (108 k-points, spin-polarised) and 3 s (500 k-points) on 4 vCPUs (AMD EPYC).", "PBEsol relaxation (4 atoms, 108 k-points, 6 steps): 3 s on 4 vCPUs (AMD EPYC).", "PBEsol single point with band energies, 2 runs (4 atoms, 108 k-points): 3 s (bands at 88 k-points) and 3 s (bands at 8 k-points) on 4 vCPUs (AMD EPYC).", "Together these used 60 vCPU-seconds."]}}